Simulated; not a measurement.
{"film": "amorphous In–Ga–Zn oxide (In:Ga:Zn = 3:1:1)", "defect": "an oxygen vacancy", "method": "Plane-wave PAW DFT in VASP 6.6.1, with the potentials In_d, Ga_d_GW, Zn, O and H, at 450 eV, in a periodic amorphous cell of about 72 metal atoms, made self-consistent at the one k-point (¼, ¼, ¼). Each run begins with a rough one in PBEsol, which in a charged cell gives a BRMIX warning, as it starts from neutral atoms. Every run is a single point at a structure that r²SCAN relaxed in our DFT code, in a cell that a learned potential had quenched. A defect's structure is a minimum from a search about one site. It needn't be the lowest there, nor its charge the stable one. The cell has one defect for about 100 O, and a uniform background cancels any charge. Its O are matched to the perfect film's by the least movement, which also names any vacant site, and a distance from the defect is from the nearest of that site and its H. r²SCAN and LAK are meta-GGAs, and HSE06 is a screened hybrid. A quadrupole coupling, as NMR sees it, is C_Q = eQV_zz/h, where V_zz is the largest principal value in size of the electric field gradient at the nucleus, with the atoms at rest and no spin. η is that tensor's asymmetry, from 0 to 1, and near 1 the sign of C_Q means little. Q is 2.85783 for ²H, −25.58 for ¹⁷O, 772 for ¹¹⁵In, 107 for ⁷¹Ga and 122 for ⁶⁷Zn, in mb (Pyykkö, Mol. Phys. 116, 1328, 2018), the last good to 8%. The cores are frozen, so their polarisation is left out. The atoms described are any H, any hydroxyl's O, the nearest metal to any H on metal and, where electrons are trapped, the nearby metal or pair of metals whose spheres gain most s electrons in r²SCAN. Beside an H, those must also match the metals that hold the electrons in our DFT code. If that leaves no O or no metal, the most changed one is added, which is that within 4 Å whose 1s level the defect moves most, up or down. In, Ga and Zn count as bonded to O within 2.65, 2.35 and 2.5 Å, and to H within 2.45, 2.2 and 2.25, and H to O within 1.3.", "film's_making": "The film is modelled by 8 cubic, periodic and stoichiometric cells of 168 atoms, with no surface and no hydrogen of their own. A learned potential cooled each from a melt, at 10 K/ps from 1,900 to 700 K, at no pressure. r²SCAN relaxed the cells to zero pressure, though a cube keeps a shear stress of about 1 GPa, and aged them: it put a vacancy (neutral, and +2) or a proton at each O, or a hydride beside each metal atom, relaxed, undid that and relaxed again, and kept any form that was over 0.04 eV lower with no O–O or metal–metal bond. A wider search can still find lower ones. A sputtered or ALD film isn't made so, and its structure may differ.", "known_errors": "Against PySCF's r²SCAN with all electrons in 11 small molecules, the gradients at In, Ga and Zn were on average 10 to 12% too small with the usual potentials, and 2 to 4% with semicore ones, which free the next s and p shells. With either they were about 4% too small at O, and 3% too large at H. In four cells of amorphous InGaZnO₄, semicore potentials raised In's by 10%, Ga's by 9% and Zn's by 4%. No value here is corrected for that. In five defects' cells with the usual potentials, a cutoff of 600 eV or four k-points moved an element's in r²SCAN by under 1% on average. No larger cell was tried, and no second code has repeated a film.", "lab_check": "Against seven measured couplings of Zn, Ga and O in crystalline oxides and hydroxides, r²SCAN's median miss was 20%, which misses our bar of 15%, LAK's 20% and HSE06's 18%. r²SCAN's were 20 to 26% too small at three Ga, 43% at the one Zn, and up to 17% too large at three O. With semicore potentials, which we tried afterwards, its median miss was 18%. We found none at In or H, or in a film.", "series": "Quadrupole couplings: oxygen vacancies in amorphous In–Ga–Zn oxide (In:Ga:Zn = 3:1:1)", "cell": {"name": "cell 8, site 108", "atoms_with_no_defect": "In42 Ga14 Zn14 O98", "side_Å": 12.97, "film's_density_g/cm³": 6.27}, "charge": "+2", "metals_about_the_vacant_site_in_the_perfect_film": "In2Zn2", "atoms_within_4_Å_of_the_defect_or_described_below,_by_their_numbers_in_this_cell,_xyz_in_Å": "the vacant site: 0.00 0.00 0.00; Zn 66: -1.44 0.91 -1.31; O 134: -2.22 -0.13 0.06; In 22: 1.79 -1.13 -0.70; O 72: 0.60 -2.09 0.78; In 38: -1.34 -1.45 1.32; O 129: 0.22 2.26 -1.42; O 154: -0.46 -0.15 -2.69; Zn 65: 2.05 2.14 -0.78; O 117: 2.50 0.46 -1.72; O 108: -0.05 2.15 2.35; O 104: 2.55 2.17 1.06; O 114: 1.87 -0.23 2.99; O 81: 3.41 -1.21 0.75; In 29: 0.53 1.60 -3.43; Zn 56: 0.36 0.90 3.71; O 98: -2.64 0.95 2.64; O 149: 2.07 -2.99 -1.44", "nuclei": [{"nucleus": "¹⁷O of atom 72", "is": "the most changed O within 4 Å", "neighbours_(and_how_many_O_each_metal_has)": "In at 2.12 Å (4 O), In at 2.13 Å (4 O), In at 2.28 Å (6 O), In at 2.40 Å (6 O)", "from_the_defect_Å": 2.31, "in_the_perfect_film": "In at 2.13 Å (5 O), In at 2.13 Å (6 O), In at 2.14 Å (6 O), In at 2.35 Å (5 O)", "moved_from_there_Å": 0.37, "in_the_perfect_film_in_r²SCAN": {"C_Q_MHz": 2.64, "η": 0.17}, "C_Q_MHz": {"r²SCAN": 2.69, "LAK": 2.47, "HSE06": 2.83}, "η": {"r²SCAN": 0.28, "LAK": 0.42, "HSE06": 0.2}}, {"nucleus": "¹¹⁵In of atom 22", "is": "the most changed metal within 4 Å", "neighbours": "O at 2.02, 2.02, 2.13 and 2.17 Å; nearest metal Zn at 3.23 Å", "from_the_defect_Å": 2.23, "in_the_perfect_film": "O at 2.03, 2.09, 2.09, 2.21 and 2.35 Å; nearest metal Zn at 3.01 Å", "moved_from_there_Å": 0.12, "in_the_perfect_film_in_r²SCAN": {"C_Q_MHz": 291, "η": 0.74}, "C_Q_MHz": {"r²SCAN": -351, "LAK": -345, "HSE06": -378}, "η": {"r²SCAN": 0.71, "LAK": 0.71, "HSE06": 0.7}}], "other_atoms_within_4_Å": {"columns": "the atom (and its neighbours), its distance from the defect in Å, C_Q in MHz in the perfect film in r²SCAN, the same here in r²SCAN, LAK and HSE06, and η here in r²SCAN", "rows": ["Zn 66 (4 O) 2.15 29.7 26.6 27.1 27.2 0.65", "O 134 (In2Zn) 2.22 3.90 5.78 5.34 6.03 0.45", "In 38 (4 O, was 5 O) 2.37 281 -314 -311 -337 0.55", "O 129 (In2Zn2, was In2Zn) 2.68 4.13 -1.43 -1.23 -1.54 0.85", "O 154 (InGaZn) 2.73 -3.26 -2.66 -2.45 -2.84 0.92", "Zn 65 (4 O) 3.06 29.2 -18.7 -18.9 -19.4 0.40", "O 117 (InZn2) 3.06 4.87 4.70 4.37 4.91 0.79", "O 108 (In2Zn, was In2Zn2) 3.19 2.26 4.20 3.76 4.44 0.35", "O 104 (In2Zn2) 3.52 3.49 4.20 3.97 4.35 0.84", "O 114 (In2GaZn) 3.54 -1.28 1.16 1.05 1.25 0.67", "O 81 (In3Ga) 3.70 3.78 3.66 3.39 3.84 0.78", "In 29 (5 O) 3.82 229 256 252 268 0.48", "Zn 56 (4 O, was 3 O) 3.83 48.8 34.6 35.5 35.1 0.41", "O 98 (In3) 3.86 3.72 3.86 3.68 4.00 0.38", "O 149 (In3) 3.91 5.24 5.06 4.57 5.36 0.16"]}, "run_times": ["r²SCAN ground state, with core levels and field gradients, in VASP, 2 runs (167 to 168 atoms): 640 to 690 s each on 16 vCPUs (AMD EPYC).", "LAK ground state, with core levels and field gradients, in VASP (167 atoms): 741 s on 16 vCPUs (Intel Xeon).", "HSE06 ground state, with core levels and field gradients, in VASP (167 atoms): 2,739 s on 16 vCPUs (AMD EPYC)."]}